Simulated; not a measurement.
{"material": "amorphous Si₀.₉B₀.₁O₁.₁₉N₀.₅₁ on 4H-SiC", "family": "amorphous insulators on GaN and silicon carbide", "design": {"channel": "4H-SiC", "host": "Si", "guest": "B", "share": 0.1, "nitrogen": 0.3}, "what": "one cell of amorphous Si₀.₉B₀.₁O₁.₁₉N₀.₅₁", "formula": "B5N23O53Si40", "method": "Quenched from the melt with the learned potential PET-MAD, which also gave the vibrations, and relaxed with its cell in r²SCAN (our DFT code). The gap with vibrations is from one snapshot, so its difference from the gap at rest is noisy. A gap is at Γ. It passes over one filled level for every 20 anions, and up to as many empty ones that are spread over fewer than ten atoms. The optical permittivity is from r²SCAN in VASP.", "check_against_measurements": {"summary": "Barriers for holes were compared with 18 photoemission values from three groups, mostly of simple oxides on GaN. A change of insulator within one group's values was 0.63 eV off, against 1.03 eV for predicting no change, but among the metal oxides alone it was hardly better than predicting no change. Barriers for electrons failed the same check (1.6 eV off, no better than no change), and oxynitrides, the interface's own dipole and the other properties are unchecked.", "properties": {"barrier for holes": {"bar": "missed, with an error in a change of 0.63 eV, where 0.5 was allowed and predicting no change gives 1.03", "least_change_taken_as_resolved": "0.65 eV"}}, "failed": {"barrier for electrons": "an error in a change of 1.63 eV, against a bar of 0.50 and 1.60 for predicting no change"}}, "known_limit": "Against 12 measured cases on GaN and SiC, ten of this method's conduction edges were within about 0.8 eV, as often high as low. MgO's was about 3 eV too low, and that of an oxide of Al and Ti 1.5 eV too high. So a change in the barrier for electrons between insulators was no better than predicting none.", "caveats": ["By our own rule, a cell is partly crystallised if its cations' strongest Bragg peak is over half a perfect crystal's. Glassy ones have 0.15 to 0.4 of it, and some lie between.", "The hybrid's gaps of these glasses can miss those of real films by about 2 eV either way. Silica's is 9.9 eV against a measured 8.9 (Afanas'ev and Stesmans, 2000), and MgO's barriers on GaN are 2.3 eV for holes and 0.1 for electrons, against a measured 1.2 and 2.8 (Supardan and colleagues, 2019)."], "quench_ps": 13.8, "partly_crystallised": false, "density_g_cm3": 2.356, "optical_permittivity_zz": 2.565, "gap_ev": {"r2scan": 4.094, "hse06": 4.99, "dielectric_dependent_pbe0": 7.001, "dielectric_dependent_pbe0_with_vibrations": 6.687}, "cations": {"B": {"anions_around": 2.6, "median_bond_angstrom": 1.392}, "Si": {"anions_around": 4.0, "median_bond_angstrom": 1.646}}, "largest_force_left_ev_angstrom": 0.022, "structure_from_learned_potential": {"lattice_angstrom": [[11.853, 0.0, 0.0], [0.0, 11.853, 0.0], [0.0, 0.0, 11.853]], "sites_fractional": [["N", 0.77, 0.2766, 0.971], ["O", 0.5863, 0.5341, 0.1813], ["N", 0.4717, 0.0683, 0.705], ["O", 0.069, 0.0956, 0.7421], ["N", 0.8943, 0.7177, 0.8714], ["O", 0.399, 0.5999, 0.1073], ["O", 0.133, 0.9963, 0.3113], ["Si", 0.1257, 0.6816, 0.0464], ["O", 0.6484, 0.8748, 0.9499], ["O", 0.9432, 0.3912, 0.0641], ["O", 0.8993, 0.5651, 0.3765], ["N", 0.6719, 0.2478, 0.17], ["O", 0.6403, 0.6863, 0.5841], ["N", 0.3219, 0.0151, 0.3104], ["Si", 0.1695, 0.7114, 0.419], ["N", 0.2553, 0.8149, 0.3625], ["Si", 0.2812, 0.2368, 0.5001], ["Si", 0.2159, 0.1147, 0.2778], ["O", 0.4481, 0.77, 0.9555], ["Si", 0.9633, 0.591, 0.8876], ["O", 0.2, 0.3387, 0.5438], ["Si", 0.6712, 0.5654, 0.5368], ["Si", 0.5471, 0.1847, 0.7477], ["Si", 0.8009, 0.9682, 0.5987], ["Si", 0.9394, 0.4449, 0.3202], ["O", 0.7488, 0.4889, 0.0467], ["Si", 0.3236, 0.088, 0.7167], ["O", 0.3407, 0.3332, 0.0136], ["O", 0.8202, 0.3859, 0.2834], ["Si", 0.9623, 0.1626, 0.6931], ["Si", 0.9003, 0.7918, 0.7457], ["Si", 0.0081, 0.8405, 0.551], ["O", 0.0566, 0.7988, 0.026], ["O", 0.2146, 0.1955, 0.3906], ["Si", 0.1643, 0.5294, 0.2381], ["Si", 0.536, 0.1931, 0.1651], ["B", 0.7897, 0.2397, 0.4851], ["O", 0.2441, 0.6985, 0.9793], ["O", 0.7844, 0.5216, 0.6095], ["N", 0.7254, 0.0817, 0.0439], ["Si", 0.0651, 0.356, 0.5363], ["N", 0.0486, 0.4747, 0.6184], ["Si", 0.4545, 0.3459, 0.3338], ["N", 0.4289, 0.2804, 0.2146], ["O", 0.6007, 0.7337, 0.7924], ["B", 0.7289, 0.1949, 0.0609], ["O", 0.4415, 0.677, 0.3076], ["O", 0.8856, 0.4765, 0.8746], ["N", 0.0316, 0.5745, 0.016], ["Si", 0.4609, 0.0098, 0.3387], ["Si", 0.4677, 0.3086, 0.9645], ["O", 0.7205, 0.3622, 0.7714], ["Si", 0.9053, 0.8488, 0.3759], ["B", 0.0024, 0.4837, 0.0964], ["N", 0.1419, 0.3493, 0.8208], ["O", 0.5719, 0.2397, 0.6203], ["O", 0.7905, 0.6601, 0.1989], ["O", 0.2472, 0.4289, 0.1969], ["Si", 0.6181, 0.5215, 0.0475], ["O", 0.2908, 0.134, 0.5885], ["O", 0.0059, 0.2472, 0.5952], ["Si", 0.7244, 0.4025, 0.6442], ["Si", 0.0901, 0.4519, 0.7547], ["N", 0.7847, 0.7728, 0.3688], ["O", 0.5084, 0.1938, 0.0303], ["N", 0.5997, 0.4444, 0.5762], ["O", 0.4894, 0.0384, 0.4709], ["Si", 0.2956, 0.3026, 0.1436], ["B", 0.2166, 0.2643, 0.8176], ["O", 0.6795, 0.0229, 0.5699], ["N", 0.0062, 0.8859, 0.8055], ["O", 0.8932, 0.2278, 0.7898], ["O", 0.545, 0.8698, 0.6253], ["O", 0.4288, 0.4774, 0.3199], ["Si", 0.642, 0.7876, 0.6758], ["O", 0.0375, 0.7858, 0.4204], ["O", 0.4871, 0.8769, 0.3236], ["Si", 0.7646, 0.2436, 0.8334], ["O", 0.7099, 0.873, 0.1503], ["Si", 0.7266, 0.2838, 0.2948], ["N", 0.409, 0.3033, 0.4658], ["O", 0.16, 0.6773, 0.5552], ["Si", 0.5428, 0.002, 0.5915], ["O", 0.4949, 0.2792, 0.8317], ["O", 0.5416, 0.4237, 0.989], ["O", 0.8654, 0.9101, 0.9972], ["Si", 0.4633, 0.5708, 0.2264], ["N", 0.7768, 0.8535, 0.6899], ["Si", 0.7345, 0.9468, 0.0322], ["O", 0.9156, 0.8682, 0.2405], ["N", 0.9, 0.9207, 0.4982], ["Si", 0.5383, 0.3267, 0.5231], ["N", 0.2919, 0.1858, 0.8104], ["Si", 0.7869, 0.6323, 0.3371], ["O", 0.6727, 0.1503, 0.7933], ["O", 0.5942, 0.3242, 0.3783], ["N", 0.2136, 0.193, 0.1643], ["O", 0.6829, 0.5701, 0.4007], ["N", 0.0303, 0.4832, 0.2155], ["O", 0.8732, 0.0706, 0.6487], ["O", 0.1705, 0.6502, 0.1713], ["O", 0.1044, 0.9157, 0.6052], ["Si", 0.5812, 0.7591, 0.9252], ["Si", 0.9603, 0.8367, 0.9371], ["Si", 0.0608, 0.6206, 0.6392], ["Si", 0.8332, 0.404, 0.9857], ["O", 0.5319, 0.0828, 0.2476], ["B", 0.231, 0.9367, 0.3339], ["O", 0.6172, 0.6446, 0.9897], ["N", 0.9638, 0.728, 0.6309], ["Si", 0.793, 0.7983, 0.221], ["O", 0.1785, 0.5852, 0.3655], ["O", 0.2473, 0.9733, 0.7489], ["O", 0.0078, 0.3733, 0.4141], ["Si", 0.3616, 0.7195, 0.0473], ["Si", 0.1101, 0.9655, 0.7352], ["O", 0.3523, 0.809, 0.1516], ["N", 0.0716, 0.5904, 0.7864], ["Si", 0.3832, 0.7971, 0.2851], ["N", 0.7803, 0.1906, 0.3883], ["O", 0.7907, 0.2992, 0.5763]]}, "structure_after_r2scan": {"lattice_angstrom": [[11.703, -0.06, 0.405], [-0.06, 11.853, 0.314], [0.405, 0.314, 11.953]], "sites_fractional": [["N", 0.7752, 0.2745, 0.9664], ["O", 0.5888, 0.5187, 0.1735], ["N", 0.4655, 0.0681, 0.7136], ["O", 0.0677, 0.0886, 0.7234], ["N", 0.8918, 0.7113, 0.8736], ["O", 0.4015, 0.6047, 0.1098], ["O", 0.1329, 0.9922, 0.3249], ["Si", 0.1272, 0.6839, 0.041], ["O", 0.6582, 0.8777, 0.9468], ["O", 0.9428, 0.3888, 0.0668], ["O", 0.8975, 0.5678, 0.3735], ["N", 0.6813, 0.25, 0.1715], ["O", 0.629, 0.6874, 0.586], ["N", 0.3231, 0.0177, 0.3236], ["Si", 0.169, 0.7048, 0.4122], ["N", 0.2602, 0.8101, 0.3587], ["Si", 0.2739, 0.2432, 0.509], ["Si", 0.2157, 0.116, 0.297], ["O", 0.4561, 0.7791, 0.953], ["Si", 0.9768, 0.5958, 0.8864], ["O", 0.1952, 0.3515, 0.5388], ["Si", 0.662, 0.5696, 0.5362], ["Si", 0.5412, 0.1829, 0.7522], ["Si", 0.8001, 0.9658, 0.5927], ["Si", 0.9364, 0.4474, 0.3224], ["O", 0.7604, 0.4943, 0.0182], ["Si", 0.315, 0.089, 0.7285], ["O", 0.3444, 0.3371, 0.0206], ["O", 0.8179, 0.3906, 0.2874], ["Si", 0.9589, 0.1551, 0.6841], ["Si", 0.8962, 0.7865, 0.7435], ["Si", 0.0097, 0.8378, 0.5434], ["O", 0.056, 0.7969, 0.0112], ["O", 0.2107, 0.1911, 0.4087], ["Si", 0.1618, 0.5308, 0.2342], ["Si", 0.5409, 0.2006, 0.1718], ["B", 0.788, 0.2402, 0.4835], ["O", 0.2534, 0.7059, 0.9798], ["O", 0.7773, 0.5268, 0.6009], ["N", 0.7239, 0.0816, 0.0459], ["Si", 0.0578, 0.3648, 0.5393], ["N", 0.027, 0.4709, 0.6282], ["Si", 0.4554, 0.351, 0.3369], ["N", 0.4324, 0.2883, 0.2205], ["O", 0.612, 0.7231, 0.7996], ["B", 0.7344, 0.193, 0.0625], ["O", 0.4614, 0.6817, 0.2942], ["O", 0.9209, 0.4629, 0.8631], ["N", 0.0366, 0.5738, 0.0132], ["Si", 0.4614, 0.0096, 0.3503], ["Si", 0.472, 0.3121, 0.9664], ["O", 0.7267, 0.3624, 0.7663], ["Si", 0.9104, 0.8523, 0.37], ["B", 0.0034, 0.4806, 0.0958], ["N", 0.1218, 0.3348, 0.8163], ["O", 0.5719, 0.2385, 0.6216], ["O", 0.7973, 0.6689, 0.1983], ["O", 0.2507, 0.4342, 0.1984], ["Si", 0.6259, 0.5198, 0.039], ["O", 0.2864, 0.1462, 0.6048], ["O", 0.0017, 0.2457, 0.5867], ["Si", 0.7208, 0.403, 0.6379], ["Si", 0.0553, 0.4412, 0.7681], ["N", 0.788, 0.7759, 0.3673], ["O", 0.5157, 0.2015, 0.0392], ["N", 0.5931, 0.4433, 0.5775], ["O", 0.4836, 0.027, 0.4821], ["Si", 0.2983, 0.3074, 0.1537], ["B", 0.2001, 0.2546, 0.8236], ["O", 0.6768, 0.0198, 0.5701], ["N", 0.9994, 0.8813, 0.7939], ["O", 0.8894, 0.2143, 0.7844], ["O", 0.5386, 0.8672, 0.6448], ["O", 0.4249, 0.4819, 0.3232], ["Si", 0.6399, 0.7825, 0.678], ["O", 0.0383, 0.7817, 0.4149], ["O", 0.4901, 0.8807, 0.3226], ["Si", 0.7614, 0.2412, 0.8321], ["O", 0.7081, 0.8733, 0.1523], ["Si", 0.7266, 0.2841, 0.2966], ["N", 0.4082, 0.3033, 0.4704], ["O", 0.1609, 0.6666, 0.5464], ["Si", 0.5378, 0.9988, 0.6016], ["O", 0.489, 0.2778, 0.835], ["O", 0.5507, 0.4271, 0.9785], ["O", 0.8681, 0.9091, 0.9955], ["Si", 0.4692, 0.5715, 0.222], ["N", 0.7748, 0.8482, 0.6862], ["Si", 0.7354, 0.9481, 0.0313], ["O", 0.921, 0.88, 0.2343], ["N", 0.9029, 0.9197, 0.4911], ["Si", 0.535, 0.3274, 0.525], ["N", 0.2768, 0.1751, 0.8278], ["Si", 0.7877, 0.6376, 0.336], ["O", 0.6658, 0.1511, 0.7989], ["O", 0.5959, 0.3299, 0.3768], ["N", 0.2137, 0.1977, 0.183], ["O", 0.6753, 0.5772, 0.4001], ["N", 0.0299, 0.4791, 0.2113], ["O", 0.8697, 0.0674, 0.6397], ["O", 0.1621, 0.6555, 0.1675], ["O", 0.1081, 0.911, 0.5923], ["Si", 0.591, 0.7621, 0.9266], ["Si", 0.9572, 0.833, 0.9291], ["Si", 0.0599, 0.6143, 0.6397], ["Si", 0.8447, 0.3964, 0.9798], ["O", 0.5363, 0.0924, 0.2617], ["B", 0.2336, 0.9338, 0.3407], ["O", 0.6224, 0.6513, 0.0004], ["N", 0.9644, 0.7247, 0.6309], ["Si", 0.7985, 0.8066, 0.2201], ["O", 0.1738, 0.582, 0.3584], ["O", 0.2424, 0.9664, 0.7448], ["O", 0.0062, 0.3839, 0.4179], ["Si", 0.3663, 0.7262, 0.0489], ["Si", 0.1082, 0.9591, 0.72], ["O", 0.3603, 0.8141, 0.1497], ["N", 0.081, 0.5868, 0.7804], ["Si", 0.3933, 0.7984, 0.2801], ["N", 0.775, 0.1899, 0.3919], ["O", 0.79, 0.3055, 0.5669]]}, "run_times": ["r²SCAN and HSE06 on the channel's crystal in our DFT code (8 atoms): 8 s on 16 vCPUs (Intel Xeon).", "melt, quench and vibrations of the glass with PET-MAD, 6 runs (121 atoms): 959 to 3,407 s each on 4 vCPUs (AMD EPYC, Intel Xeon).", "r²SCAN relaxation of the glass in our DFT code, 6 runs (121 atoms): 164 to 285 s each on 16 vCPUs (AMD EPYC, Intel Xeon).", "levels of the glass in our DFT code, once with HSE06 and twice with dielectric-dependent PBE0, 6 runs (121 atoms): 162 to 346 s each on 16 vCPUs (AMD EPYC, Intel Xeon).", "melt and quench of the insulator on the channel with PET-MAD, 10 runs (289 atoms): 600 to 1,843 s each on 16 vCPUs (Intel Xeon).", "r²SCAN relaxation of the stack in our DFT code, 10 runs (385 atoms): 162 to 666 s each on 16 vCPUs (AMD EPYC, Intel Xeon)."]}